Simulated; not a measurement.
{"formula": "CsGeICl2", "space_group": "Cm", "property": "refractive index and optical absorption", "method": {"name": "r²SCAN+rVV10 by independent particles, moved to HSE06's gap, without excitons, local fields, phonons or spin–orbit coupling", "program": "dft", "known_error": "In our tests on 54 crystals with direct gaps over 1.2 eV, it missed the refractive index measured below the gap by 3% on average, while Abbe numbers were about a quarter too high, and absorption near the edge was often only half the measured."}, "notes": ["If p, d or f levels of I form a band edge, spin–orbit coupling mixes them, which can shrink the spread between polarisations.", "The onsets share the error of HSE06's gap. In our tests on 31 oxides and halides of Zn, Cd, Ga, In, Ge, Sn or Sb, HSE06's gap was nearly always narrower than the measured one, by 0.55 eV on average.", "If this is a halide perovskite, its gap with the coupling is far too narrow: in our tests by 0.5 eV with germanium, and in static cubic cells by 1.1 to 2.1 with tin and 1.5 with lead.", "Coordinates of k are in the reciprocal axes of the conventional cell."], "caution": "The crystal's structure or ground state is in some doubt; see the notes after the results.", "values": {"refractive_index_at_long_wavelengths": 2.28, "electronic_permittivity": 5.39, "refractive_index_at_589_nm": 2.68, "refractive_index_at_589_nm_by_polarisation": {"along a": 2.07, "along b": 2.11, "along c": 3.85}, "birefringence_at_long_wavelengths": 0.948, "birefringence_at_589_nm": 1.78, "abbe_number": null, "onset_of_direct_absorption_at_1_per_μm_eV": 1.43, "onset_above_band_gap_eV": 0.02, "onset_of_direct_absorption_at_10_per_μm_eV": 2.13, "direct_absorption_at_589_nm_per_μm": 9.5, "efficiency_of_an_ideal_solar_cell_0.5_μm_thick_by_direct_absorption_percent": 31.9}, "structure": {"cell": {"a": 7.78, "b": 7.741, "c": 5.888, "beta": 90.72}, "sites": [["Cs", "2a", 0, 0, 0], ["Ge", "2a", 0.4579, 0, 0.5459], ["I", "2a", 0.5026, 0, 0.0504], ["Cl", "4b", 0.2549, 0.2238, 0.5463]], "relaxed_in": "r²SCAN+rVV10", "starting_structure": "a calculated one, made by putting other elements into a structure from the Materials Project or the Crystallography Open Database and relaxing it with the learned potential PET-OMat"}, "ground_state": {"method": "r²SCAN+rVV10", "program": "dft", "energy_above_hull_meV_per_atom": 20, "magnetic_order": "none"}, "notes_on_the_results": {"notes": ["Every transition is moved up by 0.37 eV, which makes the least direct gap 1.41 eV, as in HSE06. That is also its band gap.", "The transition across r²SCAN+rVV10's least direct gap, at the zone-boundary point k = (1, 0, −0.5), is allowed: its Kane energy 2|p|²/m is 6.38 eV, as a mean over polarisations.", "Some polarisation reaches 1 per μm at 1.41 eV, and at 2.31 eV all of them do, a spread of 0.89 eV. The first polarisation lies along c and the last along a, 89° apart.", "Up to 8 eV, the mean ε₂, smoothed by 0.1 eV, has peaks of 5.5 at 2.4 eV and 4.2 at 7.6 eV.", "Light of 589 nm lies above the direct gap, so the index there is the real part of a complex one, which we haven't tested and which can change fast with the wavelength. The mean index doesn't rise from 656 nm to 486, where it is 2.63 and 2.44, so it has no Abbe number.", "The mean indices, the absorption, its onsets and the efficiency are from n and k averaged over the three principal polarisations, whose permittivities are the eigenvalues of the complex tensor. The electronic permittivity is the mean of those eigenvalues in the static limit, and so needn't be the mean index squared. At 589 nm the three polarisations have indices of 2.07, 2.11 and 3.85, and coefficients 4πk/λ of 0.10, 0.11 and 28 per μm. The onsets that are given for single polarisations are for linear ones, which needn't be these. Where the polarisations differ much, a real film or powder can be far from their mean, depending on its grains' size and orientation.", "Sunlight (AM1.5G) offers 32.4 mA/cm² above the band gap of 1.41 eV, of which a film 500 nm thick on a mirror, with no reflection at its front, absorbs 31.1. With only the radiative loss of a perfect absorber with that gap, a film's efficiency would be 31.9%.", "The remaining notes are on the crystal's structure and ground state.", "The crystal's relaxation moved far from the starting structure.", "The crystal's strongest bonds, judged by their lengths, formed layers before its relaxation, and now form a three-dimensional network.", "At its size, the gap in r²SCAN+rVV10 is typically 20 to 40% too narrow, by our tests, and can be under half the real one."]}, "run_times": {"this_property": ["HSE06 single point with band energies (5 atoms, 108 k-points, bands at 1 k-point): 9 s on 16 vCPUs (AMD EPYC).", "r²SCAN+rVV10 single point with independent-particle optics (5 atoms, 96 k-points, 48-point k-mesh for the optics, 58 bands, k·p interpolation between the k-points): 81 s on 4 vCPUs (Intel Xeon).", "r²SCAN+rVV10 single point with independent-particle optics (5 atoms, 96 k-points, 1 k-point for the optics, 10 empty bands): 53 s on 4 vCPUs (Intel Xeon).", "Together these used 11 vCPU-minutes."]}}